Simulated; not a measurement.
{"formula": "La4Sn", "space_group": "Imma", "property": "orbital make-up of the electronic states", "method": {"name": "r²SCAN, with Löwdin's projections of the states", "program": "our DFT code", "known_error": "In our tests on 61 crystals, our DFT code and VASP agreed within 0.05 eV on a centre and 1 point on a share nine times in ten, but another choice of orbitals often changes a share by 10 to 60% of itself, and typically moves a centre by 0.1 eV, or by 0.3 for an early metal's d and 0.7 for a metal's p."}, "notes": ["Our DFT code projects the states on free atoms' orbitals, made orthogonal by Löwdin's method, and our own script averages over energy, so counts and shares are approximate.", "A shell's centre is the mean energy of the middle 80% of its filled states, over all its element's atoms, and its marks are the means around their 10% and 90% points. Its count includes its share of the bonds, so a formally empty shell has one too.", "Energies are from the Fermi level, and states are counted down to −12 eV, or −17 for La 5d, Sn 5s and Sn 5p. A shell may have gaps between its marks, so its centre is a mean and needn't be a level. Weight in a distant band can pull a mark far out, and the centre too.", "Densities of states are of both spins, and are converged to about 5%, except beside narrow peaks and in dips. Those at the Fermi level are averaged over about 0.1 eV, so beside a steep edge they take in its tail.", "The rest of the states lies in shells that aren't named, such as most elements' outer s, or in no orbital, as between the atoms. Most metals' empty p shells aren't projected on, so their neighbours' counts and shares take in part of that weight.", "The d shell of La is wide enough to take in part of the neighbours' states, so its weight in the filled states and at the Fermi level can be too high.", "The f shell of La is empty in the free atom, so its count is mixed in from other states, and its weight in the filled states and at the Fermi level depends much on the projection.", "These states are calculated without spin–orbit coupling, which would split Sn 5p."], "structure": {"cell": {"a": 5.372, "b": 7.004, "c": 17.203}, "sites": [["La", "4a", 0, 0, 0], ["La", "4e", 0, 0.25, 0.4039], ["La", "8h", 0, 0.023, 0.7989], ["Sn", "4e", 0, 0.25, 0.6082]], "relaxed_in": "r²SCAN", "starting_structure": "a calculated one from the Alexandria database"}, "values": {"filled_shells": {"La 5d": {"electrons_per_atom": 2.3, "centre_eV": -1.18, "lower_mark_eV": -3.5, "upper_mark_eV": -0.2}, "La 4f": {"electrons_per_atom": 0.1, "centre_eV": -0.83, "lower_mark_eV": -2.2, "upper_mark_eV": -0.1}, "Sn 5s": {"electrons_per_atom": 1.3, "centre_eV": -7.17, "lower_mark_eV": -7.4, "upper_mark_eV": -6.8}, "Sn 5p": {"electrons_per_atom": 2.8, "centre_eV": -2.02, "lower_mark_eV": -2.7, "upper_mark_eV": -1.0}}, "states_at_the_fermi_level_per_eV_per_atom": 1.17, "mean_states_per_eV_per_atom_in_ranges_from_the_fermi_level": {"−1.5 to 0 eV": 1.02, "−0.3 to 0 eV": 1.19, "0 to 0.3 eV": 0.93, "0 to 1.5 eV": 1.44}, "shares_at_the_fermi_level_percent": {"La 5d": 79, "La 4f": 9, "Sn 5p": 4, "the rest": 7}, "states_at_the_fermi_level_per_eV_per_atom_of_its_element": {"La 5d": 1.16, "La 4f": 0.14, "Sn 5s": 0.019, "Sn 5p": 0.23}}, "ground_state": {"method": "r²SCAN", "program": "our DFT code", "energy_above_hull_meV_per_atom": 69, "magnetic_order": "none"}, "notes_on_the_results": {"notes": ["Within 1.5 eV of the Fermi level the density of states, per eV and atom and averaged over about 0.1 eV, is highest (2.44) at the upper end of that range. Within 1.5 eV of the Fermi level it is lowest (0.67) at −1.45 eV."]}, "run_times": {"this_property": ["Our DFT code, r²SCAN single point with density of states (10 atoms, 7×7×7 k-mesh, 13×13×13 k-mesh for the density of states): 44 s on 16 vCPUs (AMD EPYC)."]}}